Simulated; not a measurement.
{"material": "Sr₀.₅Pb₀.₅SnO₃/LaScO₃ on Sr₀.₅Pb₀.₅SnO₃(001)", "family": "junctions of perovskite oxides", "design": {"substrate": "Sr0.5Pb0.5SnO3", "face": "001", "first": "Sr0.5Pb0.5SnO3", "second": "LaScO3"}, "junction": "Sr₀.₅Pb₀.₅SnO₃/LaScO₃ on Sr₀.₅Pb₀.₅SnO₃(001)", "structure": "perovskite", "substrate": "Sr₀.₅Pb₀.₅SnO₃", "face": "(001)", "method": {"program": "dft", "version": "0.2.0 for most permittivities and relaxations of superlattices", "settings": "PAW at 520 eV. Each layer is relaxed in r²SCAN as a strained bulk crystal. Its band edges are those of a dielectric-dependent hybrid, which is PBE0 with its share of exact exchange set once to the inverse of the layer's electronic permittivity in r²SCAN. r²SCAN adds the shifts from a finer k-mesh and from spin–orbit coupling. The potentials at the atoms of an r²SCAN superlattice line up the two layers, whose middles are held while the interfaces relax, and the barriers are the mean of its two interfaces'."}, "check_against_measurements": {"summary": "The barrier for holes was compared with five measured junctions (Schafranek et al., 2011; Treske et al., 2015; Baniecki et al., 2017; Kim et al., 2019; Hoffmann et al., 2026), which are too few for a verdict. Two of the five are photoemission values that their authors think 0.3 and 0.4 eV too small, and two more junctions were left out since laboratories disagree. Its mean error was 0.58 eV in a value, more than the measured values' mean size of 0.34 eV, and 0.43 eV in a change between two junctions, which beats predicting no change (0.73 eV) only through one of the five. Two barriers calculated as 1.1 eV were measured as 0.16 and 0.30 eV, and one calculated as −0.54 eV as 0.15 eV. HSE06, which hadn't been chosen beforehand, did better on the same five, with 0.37 eV in a value and 0.16 eV in a change. The barrier for electrons did worse than predicting no change, with a mean error of 1.2 eV on six junctions, whose values were derived from valence offsets and gaps, or from tunnelling fits that their authors call underestimates (Kim et al., 2017 and 2019; Cho et al., 2021). Alloys and the gaps are unchecked.", "properties": {"barrier for holes": {"bar": "missed, with too few cases, an error in a change of 0.43 eV, against a bar of 0.35 and 0.73 for predicting no change, and an error in a value of 0.58 eV, against a bar of 0.17", "least_change_taken_as_resolved": "0.75 eV"}}, "failed": {"barrier for electrons": "an error in a change of 0.83 eV, against a bar of 0.13 and 0.27 for predicting no change"}}, "warnings": "An alloy is one small ordered cell, the interfaces are undoped, and the atoms don't vibrate. Whether a layer could be grown, or would relax its strain, separate or take another structure, is untested. Each bulk layer keeps a centre of inversion, so a ferroelectric is calculated unpolarised. The superlattice's free planes can polarise. In five junctions with a titanate, barring their moves in the plane changed the r²SCAN line-up by up to 0.05 eV. Relaxed in the DFT code's r²SCAN, eleven alloys' lattice constants lay from 0.1% below to 0.8% above the interpolated ones, so an alloy's strains can be out by that much. Two B cations in equal amounts are in rock-salt order, whose gap may be far from a random alloy's. The layers share an AO plane at one interface and a BO₂ plane at the other, and the barriers are the mean of the two. Those planes leave no charge even where the cations' valences differ, so any electron gas is left out.", "definitions": "The barrier for electrons is the second layer's conduction edge less the first's, and that for holes is the first's valence edge less the second's. Of the four methods, the last is the result, and the only one that the check against measurements speaks of. The substrate only sets the lattice in the plane. Strain is positive under tension, against a lattice that in an alloy is interpolated linearly between calculated ones.", "barriers_from_the_first_layer_into_the_second_eV": {"r²SCAN": {"electrons": 1.907, "holes": 0.298}, "HSE06": {"electrons": 2.433, "holes": 0.427}, "dielectric-dependent hybrid": {"electrons": 2.422, "holes": 0.441}, "that hybrid with spin–orbit coupling": {"electrons": 2.44, "holes": 0.432}}, "calculated_alignment": "straddling (type I)", "layers": [{"material": "Sr₀.₅Pb₀.₅SnO₃", "is_an_ordered_model_of_an_alloy": true, "strains_along_the_cell_vectors_in_the_plane_percent": [0.0, 0.0], "principal_strains_in_the_plane_percent": [-0.0, -0.0], "strain_along_the_growth_percent": -0.04, "mean_bonds_A": {"Sn–O": 2.064}, "mean_B_O_B_angles_degrees": {"in the plane": 159.1, "across the plane": 158.7}, "electronic_permittivity_r2scan": 4.73, "share_of_exact_exchange": 0.211, "orbitals_of_the_edges_r2scan": {"valence": {"O 2p": 0.749, "Sn 5p": 0.009, "Pb 6s": 0.234}, "conduction": {"O 2s": 0.147, "O 2p": 0.262, "Sn 5s": 0.53, "Sr 5s": 0.016, "Pb 6s": 0.041}}, "gap_eV": {"r²SCAN": 2.227, "HSE06": 2.91, "dielectric-dependent hybrid": 3.304, "that hybrid with spin–orbit coupling": 3.29}, "structure_before_relaxing_A": {"symbols": ["O", "O", "O", "O", "O", "O", "O", "O", "O", "O", "O", "O", "Sn", "Sn", "Sn", "Sn", "Sr", "Pb", "Sr", "Pb"], "cell": [[5.741, 0.0, 0.0], [0.0, 5.741, 0.0], [0.0, 0.0, 8.119]], "positions": [[1.291725, 1.578775, -0.202975], [4.162225, 1.291725, 0.202975], [1.578775, 4.449275, -0.202975], [4.449275, 4.162225, 0.202975], [0.28705, 0.0, 2.02975], [2.58345, 2.8705, 2.02975], [1.291725, 1.578775, 4.262475], [4.162225, 1.291725, 3.856525], [1.578775, 4.449275, 4.262475], [4.449275, 4.162225, 3.856525], [-0.28705, 0.0, 6.08925], [3.15755, 2.8705, 6.08925], [0.0, 0.0, 0.0], [2.8705, 2.8705, 0.0], [0.0, 0.0, 4.0595], [2.8705, 2.8705, 4.0595], [2.8705, 0.0, 2.02975], [0.0, 2.8705, 2.02975], [2.8705, 0.0, 6.08925], [0.0, 2.8705, 6.08925]]}, "structure_after_relaxing_A": {"symbols": ["O", "O", "O", "O", "O", "O", "O", "O", "O", "O", "O", "O", "Sn", "Sn", "Sn", "Sn", "Sr", "Pb", "Sr", "Pb"], "cell": [[5.741, 0.0, 0.0], [0.0, 5.741, 0.0], [0.0, 0.0, 8.115604]], "positions": [[1.287262, 1.582371, 7.800512], [4.112065, 1.24575, 0.253524], [1.628935, 4.49525, 7.86208], [4.453738, 4.158629, 0.315092], [0.378753, 0.066716, 2.028901], [2.495457, 2.912011, 2.028901], [1.287262, 1.582371, 4.372894], [4.112065, 1.24575, 3.804278], [1.628935, 4.49525, 4.311326], [4.453738, 4.158629, 3.74271], [5.362247, -0.066716, 6.086703], [3.245543, 2.828989, 6.086703], [0.0, 0.0, -0.0], [2.8705, 2.8705, -0.0], [0.0, 0.0, 4.057802], [2.8705, 2.8705, 4.057802], [2.8963, -0.130599, 2.028901], [-0.04305, 2.775096, 2.028901], [2.8447, 0.130599, 6.086703], [0.04305, 2.965904, 6.086703]]}}, {"material": "LaScO₃", "is_an_ordered_model_of_an_alloy": false, "strains_along_the_cell_vectors_in_the_plane_percent": [0.14, 0.14], "principal_strains_in_the_plane_percent": [0.14, 0.14], "strain_along_the_growth_percent": -0.22, "mean_bonds_A": {"Sc–O": 2.105}, "mean_B_O_B_angles_degrees": {"in the plane": 149.4, "across the plane": 147.3}, "electronic_permittivity_r2scan": 4.64, "share_of_exact_exchange": 0.216, "orbitals_of_the_edges_r2scan": {"valence": {"O 2p": 0.96, "La 5p": 0.011, "La 5d": 0.019, "La 4f": 0.006}, "conduction": {"O 2p": 0.022, "Sc 3d": 0.63, "La 5d": 0.098, "La 4f": 0.25}}, "gap_eV": {"r²SCAN": 4.432, "HSE06": 5.77, "dielectric-dependent hybrid": 6.166, "that hybrid with spin–orbit coupling": 6.162}, "structure_before_relaxing_A": {"symbols": ["O", "O", "O", "O", "O", "O", "O", "O", "O", "O", "O", "O", "Sc", "Sc", "Sc", "Sc", "La", "La", "La", "La"], "cell": [[5.741, 0.0, 0.0], [0.0, 5.741, 0.0], [0.0, 0.0, 8.10022]], "positions": [[1.291725, 1.578775, -0.202523], [4.162225, 1.291725, 0.202523], [1.578775, 4.449275, -0.202523], [4.449275, 4.162225, 0.202523], [0.287026, 0.0, 2.025055], [2.583474, 2.8705, 2.025055], [1.291725, 1.578775, 4.252633], [4.162225, 1.291725, 3.847587], [1.578775, 4.449275, 4.252633], [4.449275, 4.162225, 3.847587], [-0.287026, 0.0, 6.075165], [3.157526, 2.8705, 6.075165], [0.0, 0.0, 0.0], [2.8705, 2.8705, 0.0], [0.0, 0.0, 4.05011], [2.8705, 2.8705, 4.05011], [2.8705, 0.0, 2.025055], [0.0, 2.8705, 2.025055], [2.8705, 0.0, 6.075165], [0.0, 2.8705, 6.075165]]}, "structure_after_relaxing_A": {"symbols": ["O", "O", "O", "O", "O", "O", "O", "O", "O", "O", "O", "O", "Sc", "Sc", "Sc", "Sc", "La", "La", "La", "La"], "cell": [[5.741, 0.0, 0.0], [0.0, 5.741, 0.0], [0.0, 0.0, 8.089091]], "positions": [[1.183513, 1.693946, 7.666045], [4.054013, 1.176554, 0.423046], [1.686987, 4.564446, 7.666045], [4.557487, 4.047054, 0.423046], [0.565814, 0.176701, 2.022273], [2.304686, 3.047201, 2.022273], [1.183513, 1.693946, 4.467591], [4.054013, 1.176554, 3.6215], [1.686987, 4.564446, 4.467591], [4.557487, 4.047054, 3.6215], [5.175186, -0.176701, 6.066818], [3.436314, 2.693799, 6.066818], [0.0, -0.0, -0.0], [2.8705, 2.8705, -0.0], [0.0, 0.0, 4.044546], [2.8705, 2.8705, 4.044546], [2.925063, -0.230819, 2.022273], [-0.054563, 2.639681, 2.022273], [2.815937, 0.230819, 6.066818], [0.054563, 3.101319, 6.066818]]}}], "superlattice": {"thicknesses_A": {"LaScO₃": 22.2, "Sr₀.₅Pb₀.₅SnO₃": 26.4}, "atoms_held": [1, 3, 6, 8, 11, 14, 17, 20, 23, 26, 29, 31, 34, 36, 39, 42, 45, 48, 51, 53, 56, 59, 63, 66, 70, 73, 76, 79, 82, 85, 89, 92, 95, 98, 102, 105, 108, 111, 115, 118], "structure_before_relaxing_A": {"symbols": ["O", "O", "O", "O", "O", "O", "O", "O", "O", "O", "O", "O", "O", "O", "O", "O", "O", "O", "O", "O", "O", "O", "O", "O", "O", "O", "O", "O", "O", "O", "O", "O", "O", "Sc", "Sc", "Sc", "Sc", "Sc", "Sc", "Sc", "Sc", "Sc", "Sc", "Sc", "La", "La", "La", "La", "La", "La", "La", "La", "La", "La", "La", "O", "O", "O", "O", "O", "O", "O", "O", "O", "O", "O", "O", "O", "O", "O", "O", "O", "O", "O", "O", "O", "O", "O", "O", "O", "O", "O", "O", "O", "O", "O", "O", "O", "O", "O", "O", "O", "O", "O", "Sn", "Sn", "Sn", "Sn", "Sn", "Sn", "Sn", "Sn", "Sn", "Sn", "Sn", "Sn", "Sn", "Sr", "Sr", "Sr", "Pb", "Pb", "Pb", "Sr", "Sr", "Sr", "Sr", "Pb", "Pb", "Pb"], "cell": [[5.741, 0.0, 0.0], [0.0, 5.741, 0.0], [0.0, 0.0, 48.620713]], "positions": [[1.183513, 1.693946, 48.197667], [1.183513, 1.693946, 7.666045], [1.183513, 1.693946, 15.755136], [4.054013, 1.176554, 8.512137], [4.054013, 1.176554, 16.601228], [1.686987, 4.564446, 48.197667], [1.686987, 4.564446, 7.666045], [1.686987, 4.564446, 15.755136], [4.557487, 4.047054, 8.512137], [4.557487, 4.047054, 16.601228], [0.565814, 0.176701, 2.022273], [0.565814, 0.176701, 10.111364], [0.565814, 0.176701, 18.200455], [2.304686, 3.047201, 2.022273], [2.304686, 3.047201, 10.111364], [2.304686, 3.047201, 18.200455], [1.183513, 1.693946, 4.467591], [1.183513, 1.693946, 12.556682], [1.183513, 1.693946, 20.645773], [4.054013, 1.176554, 3.6215], [4.054013, 1.176554, 11.710591], [4.054013, 1.176554, 19.799682], [1.686987, 4.564446, 4.467591], [1.686987, 4.564446, 12.556682], [1.686987, 4.564446, 20.645773], [4.557487, 4.047054, 3.6215], [4.557487, 4.047054, 11.710591], [4.557487, 4.047054, 19.799682], [5.175186, 5.564299, 6.066818], [5.175186, 5.564299, 14.155909], [3.436314, 2.693799, 6.066818], [3.436314, 2.693799, 14.155909], [3.436314, 2.693799, 22.245], [0.0, -0.0, -0.0], [0.0, -0.0, 8.089091], [0.0, -0.0, 16.178182], [2.8705, 2.8705, 8.089091], [2.8705, 2.8705, 16.178182], [0.0, -0.0, 4.044546], [0.0, -0.0, 12.133637], [0.0, -0.0, 20.222728], [2.8705, 2.8705, 4.044546], [2.8705, 2.8705, 12.133637], [2.8705, 2.8705, 20.222728], [2.925063, 5.510181, 2.022273], [2.925063, 5.510181, 10.111364], [2.925063, 5.510181, 18.200455], [5.686437, 2.639681, 2.022273], [5.686437, 2.639681, 10.111364], [5.686437, 2.639681, 18.200455], [2.815937, 0.230819, 6.066818], [2.815937, 0.230819, 14.155909], [0.054563, 3.101319, 6.066818], [0.054563, 3.101319, 14.155909], [0.054563, 3.101319, 22.245], [1.287262, 1.582371, 23.958809], [1.287262, 1.582371, 32.074413], [1.287262, 1.582371, 40.190017], [4.112065, 1.24575, 24.527425], [4.112065, 1.24575, 32.643029], [4.112065, 1.24575, 40.758633], [4.112065, 1.24575, 0.253524], [1.628935, 4.49525, 24.020377], [1.628935, 4.49525, 32.135981], [1.628935, 4.49525, 40.251585], [4.453738, 4.158629, 24.588993], [4.453738, 4.158629, 32.704597], [4.453738, 4.158629, 40.820201], [4.453738, 4.158629, 0.315092], [0.378753, 0.066716, 26.302802], [0.378753, 0.066716, 34.418406], [0.378753, 0.066716, 42.53401], [2.495457, 2.912011, 26.302802], [2.495457, 2.912011, 34.418406], [2.495457, 2.912011, 42.53401], [1.287262, 1.582371, 28.646795], [1.287262, 1.582371, 36.762399], [1.287262, 1.582371, 44.878003], [4.112065, 1.24575, 28.078179], [4.112065, 1.24575, 36.193783], [4.112065, 1.24575, 44.309387], [1.628935, 4.49525, 28.585227], [1.628935, 4.49525, 36.700831], [1.628935, 4.49525, 44.816435], [4.453738, 4.158629, 28.016611], [4.453738, 4.158629, 36.132215], [4.453738, 4.158629, 44.247819], [5.362247, 5.674284, 22.245], [5.362247, 5.674284, 30.360604], [5.362247, 5.674284, 38.476208], [5.362247, 5.674284, 46.591812], [3.245543, 2.828989, 30.360604], [3.245543, 2.828989, 38.476208], [3.245543, 2.828989, 46.591812], [0.0, 0.0, 24.273901], [0.0, 0.0, 32.389505], [0.0, 0.0, 40.505109], [2.8705, 2.8705, 24.273901], [2.8705, 2.8705, 32.389505], [2.8705, 2.8705, 40.505109], [2.8705, 2.8705, 0.0], [0.0, 0.0, 28.331703], [0.0, 0.0, 36.447307], [0.0, 0.0, 44.562911], [2.8705, 2.8705, 28.331703], [2.8705, 2.8705, 36.447307], [2.8705, 2.8705, 44.562911], [2.8963, 5.610401, 26.302802], [2.8963, 5.610401, 34.418406], [2.8963, 5.610401, 42.53401], [5.69795, 2.775096, 26.302802], [5.69795, 2.775096, 34.418406], [5.69795, 2.775096, 42.53401], [2.8447, 0.130599, 22.245], [2.8447, 0.130599, 30.360604], [2.8447, 0.130599, 38.476208], [2.8447, 0.130599, 46.591812], [0.04305, 2.965904, 30.360604], [0.04305, 2.965904, 38.476208], [0.04305, 2.965904, 46.591812]]}, "structure_after_relaxing_A": {"symbols": ["O", "O", "O", "O", "O", "O", "O", "O", "O", "O", "O", "O", "O", "O", "O", "O", "O", "O", "O", "O", "O", "O", "O", "O", "O", "O", "O", "O", "O", "O", "O", "O", "O", "Sc", "Sc", "Sc", "Sc", "Sc", "Sc", "Sc", "Sc", "Sc", "Sc", "Sc", "La", "La", "La", "La", "La", "La", "La", "La", "La", "La", "La", "O", "O", "O", "O", "O", "O", "O", "O", "O", "O", "O", "O", "O", "O", "O", "O", "O", "O", "O", "O", "O", "O", "O", "O", "O", "O", "O", "O", "O", "O", "O", "O", "O", "O", "O", "O", "O", "O", "O", "Sn", "Sn", "Sn", "Sn", "Sn", "Sn", "Sn", "Sn", "Sn", "Sn", "Sn", "Sn", "Sn", "Sr", "Sr", "Sr", "Pb", "Pb", "Pb", "Sr", "Sr", "Sr", "Sr", "Pb", "Pb", "Pb"], "cell": [[5.741, 0.0, 0.0], [0.0, 5.741, 0.0], [0.0, 0.0, 48.620713]], "positions": [[1.225698, 1.693891, 48.391561], [1.183513, 1.693946, 7.666045], [1.180858, 1.696595, 15.750712], [4.054013, 1.176554, 8.512137], [4.047534, 1.174885, 16.601558], [1.750403, 4.588697, 48.413682], [1.686987, 4.564446, 7.666045], [1.684861, 4.567149, 15.754423], [4.557487, 4.047054, 8.512137], [4.555726, 4.051549, 16.611392], [0.51463, 0.166901, 2.032923], [0.565814, 0.176701, 10.111364], [0.553664, 0.183745, 18.19812], [2.353664, 3.001357, 2.03141], [2.304686, 3.047201, 10.111364], [2.317206, 3.038833, 18.192524], [1.179663, 1.702645, 4.453499], [1.183513, 1.693946, 12.556682], [1.12421, 1.734735, 20.579877], [4.050994, 1.174664, 3.639395], [4.054013, 1.176554, 11.710591], [4.046595, 1.188276, 19.814048], [1.703009, 4.574975, 4.443873], [1.686987, 4.564446, 12.556682], [1.618858, 4.512655, 20.569511], [4.573308, 4.032026, 3.647648], [4.557487, 4.047054, 11.710591], [4.538856, 4.051115, 19.862991], [5.177519, 5.561586, 6.070619], [5.175186, 5.564299, 14.155909], [3.435194, 2.692085, 6.071144], [3.436314, 2.693799, 14.155909], [3.363214, 2.784978, 22.284188], [0.039698, -0.048492, -0.030694], [0.0, 0.0, 8.089091], [-0.004791, 0.005322, 16.179577], [2.8705, 2.8705, 8.089091], [2.870813, 2.872089, 16.179589], [-0.009366, -0.00506, 4.048229], [0.0, 0.0, 12.133637], [0.010986, 0.008972, 20.215149], [2.886417, 2.875831, 4.063041], [2.8705, 2.8705, 12.133637], [2.835844, 2.864758, 20.212568], [2.890726, 5.549889, 2.021653], [2.925063, 5.510181, 10.111364], [2.917534, 5.516255, 18.213364], [5.689932, 2.626185, 2.033573], [5.686437, 2.639681, 10.111364], [5.684721, 2.651966, 18.22105], [2.817344, 0.229865, 6.069667], [2.815937, 0.230819, 14.155909], [0.055052, 3.099537, 6.068143], [0.054563, 3.101319, 14.155909], [0.044277, 3.104943, 22.156778], [1.230317, 1.635927, 23.880111], [1.287262, 1.582371, 32.074413], [1.288721, 1.580841, 40.186767], [4.087004, 1.225495, 24.594369], [4.112065, 1.24575, 32.643029], [4.120449, 1.255558, 40.758657], [4.098342, 1.275732, 0.423137], [1.590316, 4.457756, 23.92186], [1.628935, 4.49525, 32.135981], [1.625808, 4.495455, 40.238886], [4.490144, 4.116742, 24.597519], [4.453738, 4.158629, 32.704597], [4.448694, 4.16514, 40.812543], [4.47548, 4.116131, 0.458299], [0.409088, 0.027519, 26.292656], [0.378753, 0.066716, 34.418406], [0.384792, 0.083238, 42.531406], [2.483579, 2.938824, 26.294375], [2.495457, 2.912011, 34.418406], [2.489985, 2.922412, 42.524789], [1.301431, 1.567995, 28.651211], [1.287262, 1.582371, 36.762399], [1.309528, 1.57896, 44.859441], [4.118982, 1.246756, 28.069], [4.112065, 1.24575, 36.193783], [4.142369, 1.286073, 44.256745], [1.625037, 4.485688, 28.59445], [1.628935, 4.49525, 36.700831], [1.646252, 4.506515, 44.812805], [4.44915, 4.164392, 28.01081], [4.453738, 4.158629, 36.132215], [4.431951, 4.184395, 44.241444], [5.31029, 5.593565, 22.29056], [5.362798, 5.670236, 30.357607], [5.362247, 5.674284, 38.476208], [5.379427, 5.870777, 46.566255], [3.248123, 2.827354, 30.357945], [3.245543, 2.828989, 38.476208], [3.252633, 2.772337, 46.594902], [-0.015251, 0.021218, 24.277331], [0.0, 0.0, 32.389505], [0.000922, -0.003267, 40.504007], [2.877238, 2.861583, 24.268274], [2.8705, 2.8705, 32.389505], [2.867939, 2.874266, 40.503821], [2.863583, 2.886969, -0.001864], [0.006547, 0.002108, 28.329134], [0.0, 0.0, 36.447307], [0.000332, -0.020828, 44.559061], [2.868624, 2.865247, 28.329528], [2.8705, 2.8705, 36.447307], [2.877357, 2.881399, 44.550435], [2.905841, 5.588719, 26.325705], [2.8963, 5.610401, 34.418406], [2.897383, 5.616302, 42.527167], [5.684649, 2.80411, 26.307828], [5.69795, 2.775096, 34.418406], [5.686497, 2.745593, 42.5288], [2.825461, 0.177174, 22.188885], [2.846404, 0.128577, 30.366178], [2.8447, 0.130599, 38.476208], [2.856449, 0.129785, 46.562677], [0.045725, 2.968579, 30.367881], [0.04305, 2.965904, 38.476208], [0.050431, 2.75143, 46.575178]]}}, "run_times": ["r²SCAN relaxation of a strained layer in the DFT code, 4 runs (20 atoms): 35 to 153 s each on 16 vCPUs (AMD EPYC, Intel Xeon).", "r²SCAN bands and permittivity of a strained layer in the DFT code, 2 runs (20 atoms): 144 to 145 s each on 16 vCPUs (Intel Xeon).", "r²SCAN, HSE06, dielectric-dependent hybrid and spin–orbit levels of a strained layer in the DFT code, 2 runs (20 atoms): 153 to 219 s each on 16 vCPUs (AMD EPYC, Intel Xeon).", "r²SCAN relaxation of the superlattice (120 atoms): 245 s on 16 vCPUs (AMD EPYC)."]}